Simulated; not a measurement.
{"formula": "MgCd4Te5", "space_group": "I-4m2", "property": "Bader charges", "method": {"name": "r²SCAN+rVV10, with Bader's analysis of the density", "program": "our DFT code", "known_error": "In our tests on over 100 crystals, our DFT code's and VASP's mean charges of an element differed by 0.01 e in the median, and by about 0.3 e at most, in perchlorates, where our DFT code's match a calculation with all the electrons."}, "notes": ["Sites are numbered by element in the order of the structure's list, and are given only where an element's atoms differ by 0.05 e or more.", "A Bader charge is not an oxidation state: in a salt it's usually smaller, and in an alloy it also counts how the atoms share the space.", "Our own script averages the atoms' charges, and gives any maximum of the density on a bond between two like atoms of a non-metal or metalloid to those atoms.", "The values leave out spin–orbit coupling.", "The remaining notes are on the crystal's structure and ground state.", "The gap in r²SCAN+rVV10 is typically 20 to 30% too narrow, by our tests.", "With spin–orbit coupling a gap in r²SCAN+rVV10 is usually too narrow, so it needn't be nearer the real one than the gap without."], "structure": {"cell": {"a": 4.602, "c": 32.477}, "sites": [["Mg", "2a", 0, 0, 0], ["Cd", "4e", 0, 0, 0.1997], ["Cd", "4e", 0, 0, 0.4009], ["Te", "2c", 0, 0.5, 0.25], ["Te", "4f", 0, 0.5, 0.0484], ["Te", "4f", 0, 0.5, 0.6494]], "relaxed_in": "r²SCAN+rVV10", "starting_structure": "a calculated one, made by putting other elements into a structure from the Materials Project or the Crystallography Open Database and relaxing it with the learned potential PET-OMat"}, "values": {"mean_charges_e": {"Mg": 1.6, "Cd": 0.61, "Te": -0.81}, "charges_of_unlike_sites_e": {"Te1": -0.61, "Te2": -1.11, "Te3": -0.61}, "mean_basin_volumes_Å3": {"Mg": 7.7, "Cd": 24.6, "Te": 47.6}}, "ground_state": {"method": "r²SCAN+rVV10", "program": "our DFT code", "energy_above_hull_meV_per_atom": 1, "magnetic_order": "none"}, "run_times": {"this_property": ["Our DFT code, r²SCAN+rVV10 single point with Bader charges (10 atoms, 128 k-points): 39 s on 4 vCPUs (AMD EPYC)."]}}